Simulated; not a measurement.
{"formula": "PbZrO3", "space_group": "Pbam", "property": "a dopant's or impurity's charge states, levels and formation energy", "of": {"defect": "Sc on Zr's site"}, "series": ["Guests on Zr's site in PbZrO3 (Pbam)", "Sc on Zr's site in different crystals"], "results": {"r²SCAN": {"method": {"name": "r²SCAN supercell at one k-point, searched from several starting structures in PBEsol, corrected for its size, and set against HSE06's band edges, with the energies of the states that are stable or nearly so from a larger supercell of 160 atoms", "program": "VASP 6.6.1 for the supercells and the alignment of the band edges, and our DFT code for the host's permittivities, gap in HSE06 and competing phases, with our own scripts for the search, the relaxations and the size correction", "known_error": "As it's run here, 23 levels of single acceptors were 0.20 eV from measured ones on average, or 48% of their mean depth, and mostly too deep. It gave no value for 1 more, which may be the harder ones. The tests of the method as it's run here weren't blind: the calculation, and our rules for which values count, were refined after results on those cases had been seen, though nothing was fitted to them. With earlier builds and no larger supercell, a blind test missed our pass mark on 15 acceptors, whose depths were 0.20 eV from measured ones on average (75% of the mean depth), and mostly too large. Localised holes have come out as much as 0.8 eV too deep, which for Zn in Ga₂O₃ was 108% of the measured depth. Formation energies were checked only for 8 interstitial 3d metals in Si, and were 0.43 eV (16%) from measured ones on average, and mostly too low.", "formation_energies": "They are VASP's, all lowered by 0.07 eV, which is our DFT code's difference from it on single points at a charge of −1, each with its own elements. That is because VASP's PAW files here are lighter."}, "values": {"host_band_gap_in_HSE06_eV": 3.85, "stable_charges": null, "transition_levels": [{"charges": "0/-1", "above_valence_band_eV": null, "below_conduction_band_eV": null}], "formation_energy_with_fermi_level_at_valence_band_top_eV": {"0": null, "-1": 1.63}, "formation_energy_with_fermi_level_in_mid_gap_eV": -0.3, "growth_for_these_energies": {"favours_the_defect": "most", "chemical_potentials_from_elements_at_0_K_eV": {"Sc": -8.01, "Zr": -9.04}, "in_equilibrium_with": ["the phases into which the crystal would decompose, in its place", "O₂ gas at 1000 K and 1 bar", "solid ZrO₂ from the Materials Project", "solid Sc₂O₃ from the Materials Project"]}, "unpaired_electrons": {"0": 1, "-1": 0}}, "bader_charges": {"method": "Bader's partition of r²SCAN's density in our DFT code, on VASP's structures and spins, in units of e. They are usually much smaller than formal charges.", "by_the_cell's_charge": {"+1": {"guest": 2.13, "atom_that_it_replaces": 2.67, "nearest_neighbours": [{"element": "O", "count": 6, "mean_charge": -1.31, "in_the_perfect_crystal": -1.35}]}, "−1": {"guest": 2.11, "atom_that_it_replaces": 2.67, "nearest_neighbours": [{"element": "O", "count": 6, "mean_charge": -1.34, "in_the_perfect_crystal": -1.35}]}}}, "second_code": {"method": "Our DFT code repeated the stable states in r²SCAN as single points on VASP's structures and spins, with its own PAW files and its own energies of the elements. It then searched each for a lower electronic state, with the spin free and the atoms held. The structures, the band edges, any change in a larger supercell and any hydrogen-like estimate are taken from the first calculation, so those aren't checked.", "formation_energy_from_the_elements_in_mid_gap": {"VASP_eV": 0.81, "dft_eV": 0.74, "difference_as_percent": -9.2}, "search_by_charge": {"+1": "It found no state more than 0.05 eV lower.", "−1": "It found no state more than 0.05 eV lower."}}}, "HSE06": {"method": {"name": "HSE06 supercell at one k-point, with the atoms relaxed from where r²SCAN left them after a search in PBEsol, and corrected for its size, with r²SCAN's changes of energy in a larger supercell of 160 atoms", "program": "Our DFT code, after the semilocal runs in VASP 6.6.1, with our own scripts for the search, the relaxations and the size correction", "known_error": "As it's run here, 22 levels of single acceptors were 0.12 eV from measured ones on average, or 29% of their mean depth. It gave no value for 2 more, which may be the harder ones. The tests of the method as it's run here weren't blind: the calculation, and our rules for which values count, were refined after results on those cases had been seen, though nothing was fitted to them. It usually binds a localised hole less deeply than the study in r²SCAN does."}, "values": {"host_band_gap_eV": 3.93, "stable_charges": null, "transition_levels": [{"charges": "+3/-1", "above_valence_band_eV": null, "below_conduction_band_eV": null}]}}, "DD-RSH-CAM": {"method": {"name": "DD-RSH-CAM supercell at one k-point, with the atoms relaxed from where r²SCAN left them after a search in PBEsol, and corrected for its size, with r²SCAN's changes of energy in a larger supercell of 160 atoms", "program": "Our DFT code, after the semilocal runs in VASP 6.6.1, with our own scripts for the search, the relaxations and the size correction", "known_error": "As it's run here, 20 levels of single acceptors were 0.53 eV from measured ones on average, or 122% of their mean depth, and mostly too deep. We count that as a miss. It gave no value for 4 more, which may be the harder ones. The tests of the method as it's run here weren't blind: the calculation, and our rules for which values count, were refined after results on those cases had been seen, though nothing was fitted to them. Localised holes have come out over 1 eV too deep, which for Li in MgO is over 150% of the measured depth."}, "values": {"stable_charges": null, "transition_levels": null}}}, "agreement": "No functional gave this defect settled charges or levels, so there are none to compare.", "formation_energy_from_the_elements_in_mid_gap": {"about": "The guest comes from its element at 0 K, and any atom that it replaces returns to its own, so no compound limits their chemical potentials. The Fermi level is in the middle of HSE06's gap, and each method has its own lowest charge there. The elements have r²SCAN's structures and magnetic orders in each method, but for weak moments and moves worth under 0.05 eV, and any change that r²SCAN found in a larger supercell is added in each. Unless it's noted otherwise, the r²SCAN and rev-vdW-DF2 values are VASP's, shifted by our DFT code's difference from it on single points in r²SCAN. The HSE06 value comes from the same code and supercells as its levels, with no dispersion forces. The rev-vdW-DF2 value comes from single points in VASP on r²SCAN's structures and spins, at each charge within 0.5 eV of the lowest in r²SCAN. HSE06's and rev-vdW-DF2's formation energies haven't been checked against measurements. HSE06's value rests on elemental Sc and Zr, and a hybrid is poorly suited to a metal with partly filled d bands.", "r²SCAN": {"program": "VASP, shifted towards our DFT code", "charge": -1, "energy_eV": 0.74}, "HSE06": {"program": "our DFT code", "charge": -1, "energy_eV": 0.65, "by_charge_with_fermi_level_at_valence_band_top_eV": {"−1": 2.62}}, "rev-vdW-DF2": {"program": "VASP, shifted towards our DFT code", "charge": -1, "energy_eV": 0.55}, "agreement": {"on_the_sign": "they agree", "spread_eV": 0.19, "spread_as_percent_of_the_mean_size": 29}}, "explaining_quantities": {"about": "These are for the first supercell, and the charges that came out stable, except those whose energy is only an estimate. Each functional relaxes from the last one's structure, and stops once it's predicted to gain under 8 meV more (16 in r²SCAN, after its first step), so distances may be a few hundredths of an Å off its own minimum, or still the last one's. One k-point can split bonds that should be equal, by as much as 6% for a soft centre in a narrow gap, and so a splitting of that size doesn't show a real distortion. A guest's move off its site may be false too. Orbitals are Kohn–Sham ones at the supercell's one k-point, which misses the band edges, and count from that functional's own valence-band top with no correction for the cell's charge, so they aren't transition levels. The nearest atoms needn't all be bonded.", "host_band_edges_on_r²SCAN's_structure_with_the_mean_potentials_aligned": {"r²SCAN": {"valence_band_top_eV": 0.0, "conduction_band_bottom_eV": 3.27}, "HSE06": {"valence_band_top_eV": -0.44, "conduction_band_bottom_eV": 3.41}}, "host_static_permittivity_in_r²SCAN_principal_values": [45.6, 101.4, 156.6], "r²SCAN": {"moments_and_shares": "within VASP's atomic spheres", "nearest_atoms_of_the_replaced_atom_Å": {"O": [2.05, 2.06, 2.1, 2.11, 2.16, 2.21]}, "by_charge": {"+1": {"is_settled": false, "nearest_atoms_Å": {"O": [2.07, 2.09, 2.13, 2.15, 2.2, 2.25]}, "guest_off_its_site_Å": 0.07, "largest_move_of_a_host_atom_Å": 0.65, "the_cell's_moment_μB": 0, "highest_filled_orbital": {"eV": -0.13, "percent_on_the_guest": 0}, "lowest_empty_orbital": {"eV": 1.27, "percent_on_the_guest": 1}}, "-1": {"is_settled": false, "no_atom_moved_in_this_functional": true, "nearest_atoms_Å": {"O": [2.05, 2.08, 2.11, 2.12, 2.17, 2.24]}, "guest_off_its_site_Å": 0.02, "largest_move_of_a_host_atom_Å": 0.17, "the_cell's_moment_μB": 0, "highest_filled_orbital": {"eV": -0.21, "percent_on_the_guest": 0}, "lowest_empty_orbital": {"eV": 3.9, "percent_on_the_guest": 1}}}}, "HSE06": {"moments_and_shares": "Hirshfeld's and Voronoi's, in our DFT code", "nearest_atoms_of_the_replaced_atom_Å": {"O": [2.03, 2.05, 2.09, 2.11, 2.16, 2.22]}, "by_charge": {"+3": {"is_settled": false, "nearest_atoms_Å": {"O": [2.04, 2.09, 2.09, 2.13, 2.35, 2.39]}, "guest_off_its_site_Å": 0.07, "largest_move_of_a_host_atom_Å": 0.92, "the_cell's_moment_μB": 0, "highest_filled_orbital": {"eV": -0.17, "percent_on_the_guest": 0}, "lowest_empty_orbital": {"eV": 2.23, "percent_on_the_guest": 1}}, "-1": {"is_settled": false, "nearest_atoms_Å": {"O": [2.04, 2.09, 2.12, 2.12, 2.17, 2.26]}, "guest_off_its_site_Å": 0.02, "largest_move_of_a_host_atom_Å": 0.19, "the_cell's_moment_μB": 0, "highest_filled_orbital": {"eV": -0.29, "percent_on_the_guest": 0}, "lowest_empty_orbital": {"eV": 4.55, "percent_on_the_guest": 0}}}}, "DD-RSH-CAM": {"moments_and_shares": "Hirshfeld's and Voronoi's, in our DFT code", "nearest_atoms_of_the_replaced_atom_Å": {"O": [2.01, 2.05, 2.09, 2.1, 2.13, 2.25]}, "by_charge": {"+3": {"is_settled": false, "nearest_atoms_Å": {"O": [2.03, 2.07, 2.08, 2.13, 2.4, 2.41]}, "guest_off_its_site_Å": 0.07, "largest_move_of_a_host_atom_Å": 0.97, "the_cell's_moment_μB": 0, "highest_filled_orbital": {"eV": -0.23, "percent_on_the_guest": 0}, "lowest_empty_orbital": {"eV": 2.94, "percent_on_the_guest": 1}}, "-1": {"is_settled": false, "nearest_atoms_Å": {"O": [2.02, 2.09, 2.09, 2.12, 2.15, 2.29]}, "guest_off_its_site_Å": 0.03, "largest_move_of_a_host_atom_Å": 0.21, "the_cell's_moment_μB": 0, "highest_filled_orbital": {"eV": -0.37, "percent_on_the_guest": 0}, "lowest_empty_orbital": {"eV": 5.02, "percent_on_the_guest": 0}}}}}, "structure": {"host": {"relaxed_in": "r²SCAN", "relaxed_by": "our DFT code", "cell": {"a": 5.916, "b": 11.826, "c": 8.22}, "sites": [["Pb", "4g", 0.2027, 0.1301, 0], ["Pb", "4h", 0.1936, 0.1242, 0.5], ["Zr", "8i", 0.2397, 0.3762, 0.2504], ["O", "4e", 0, 0, 0.2963], ["O", "4f", 0, 0.5, 0.2687], ["O", "4g", 0.1987, 0.9032, 0], ["O", "4h", 0.2235, 0.8446, 0.5], ["O", "8i", 0.0328, 0.2382, 0.2205]], "starting_structure": "a measured one from the Crystallography Open Database"}, "defect_in_r²SCAN": {"supercell_vectors_Å": [[-5.916, 0.0, 8.22], [5.916, 0.0, 8.22], [0.0, 11.826, 0.0]], "the_16_nearest_atoms_from_the_guest_by_charge_Å": {"+1, not settled": [["O", -1.34, -1.55, -0.28], ["O", 0.2, -0.37, 2.04], ["O", 0.24, 0.32, -2.09], ["O", 1.63, -1.38, -0.25], ["O", 1.59, 1.48, 0.37], ["O", -1.12, 1.9, 0.47], ["Pb", 2.63, -0.11, 2.01], ["Pb", 2.63, -0.05, -2.09], ["Pb", 0.48, 2.95, 1.65], ["Pb", -0.26, -2.77, -2.07], ["Pb", -0.27, -2.87, 2.06], ["Pb", 0.26, 2.99, -2.17], ["Pb", -3.18, -0.06, -2.07], ["Pb", -3.26, 0.03, 2.18], ["Zr", -0.1, 0.05, 4.04], ["O", 1.12, 1.86, 3.48]], "-1, not settled": [["O", -1.44, 1.45, 0.18], ["O", -1.17, -1.71, -0.17], ["O", 0.37, 0.31, -2.06], ["O", 0.23, -0.37, 2.08], ["O", 1.52, 1.5, 0.37], ["O", 1.79, -1.34, -0.17], ["Pb", 2.65, -0.06, 1.91], ["Pb", 2.72, -0.08, -2.02], ["Pb", -0.25, -2.88, 1.92], ["Pb", 0.36, 2.85, 2.03], ["Pb", -0.19, -2.89, -2.02], ["Pb", 0.32, 2.91, -1.99], ["Pb", -3.15, -0.07, -2.06], ["Pb", -3.18, 0.02, 2.01], ["Zr", -2.82, 2.91, 0.02], ["Zr", 0.02, -0.02, -4.1]]}}}, "notes": {"on all the methods": ["The perfect crystal gains by a distortion that a defect or a carrier set off in another calculation, so it is probably unstable at 0 K. These numbers count from the undistorted form, and a state whose cell has taken up that distortion comes out too low.", "Charges from +3 to −1 were calculated, in a supercell of 80 atoms whose images lie 10.1 Å apart. There, at one mean-value k-point, away from Γ, VASP relaxed 116 defect structures with PBEsol, and then, with r²SCAN, the best at each charge that the defect held. A relaxation stops, often at its first step in the second functional, once it is predicted to gain under 4 meV more in the first or 8 meV in the second (16 after its first step), and that gain is counted. One that runs out of steps may have up to 50 meV left. The size correction (after Kumagai and Oba) uses a static permittivity of 46 to 157 by axis. Of the structures in PBEsol, 40 began from random distortions, at charges of +3, +2, +1 and −1, and 26 of these came to no usable end. Where PBEsol left other forms near the best there, the lowest few were relaxed in r²SCAN too. Last, at +1, 16 in PBEsol began with two of the host's O atoms joined. That stage, with its finds carried to nearby charges, lowered the first supercell's own state by 0.56 eV at +3, 0.59 eV at +2 and 0.88 eV at +1.", "Every value leaves out spin–orbit coupling, which in r²SCAN narrows the host's gap by 0.29 eV (9%).", "The host was relaxed with its symmetry kept. On a coarser k-mesh that both codes took, VASP's gap with the supercell's PAW files differs from our DFT code's in HSE06 by +0.016 eV (+0.4%), and in DD-RSH-CAM by +0.048 eV (+1.1%). The conduction-band bottom is set by our DFT code's gap, so depths below it from VASP's cells would change by as much against VASP's own.", "DD-RSH-CAM's share of exact exchange comes from the electronic permittivity in r²SCAN, and wasn't made self-consistent. Fitted to the screening in the random-phase approximation on r²SCAN's bands, its inverse range is 1.36 Å⁻¹.", "The search can still miss a lower structure. In 91 settled defects of a random sample, twelve further random starting structures at each charge that they held lowered the least energy at some Fermi level by over 0.1 eV in 11, in r²SCAN's first supercell. The median of those falls was 0.4 eV (17% of the gap), and the largest 1.9 eV. Counting unstable charges too, 27 of 424 states fell by over 0.1 eV. This record's values include no such further random structures.", "To scale any error here, 0.1 eV is 2.6% of this crystal's gap in HSE06. The tests and other runs of ours that the methods' notes cite mostly used earlier builds of the programs."], "on r²SCAN": ["Aligned by the mean electrostatic potential, HSE06's valence-band top lies 0.45 eV below r²SCAN's, and its conduction-band bottom 0.14 eV above r²SCAN's, whose gap is 3.27 eV with the supercell's settings. Unless it is said below, a deep level stays put while those edges move, so its depth changes by that edge's shift.", "With r²SCAN, VASP also relaxed the states that are stable or nearly so in a larger supercell, of 160 atoms whose images lie 14.4 Å apart, and corrected them likewise. That changed their energies by +0.03 eV at +1, +0.01 eV at 0 with the hole trapped and 0.00 eV at −1. The results include those changes, while the structures and the relaxation that follows a capture are the first cell's. Any other charge takes the change of the nearest one that was repeated without a trapped carrier. Counting from the valence-band top, the first cell alone gave (+1/−1) at 0.53 eV. Not all of that is settled.", "At a charge of −1, it has 6 O at 2.05 to 2.24 Å, where Zr had 6 O at 2.04 to 2.21 Å. At a charge of +1, it has 6 O at 2.07 to 2.25 Å, where Zr had 6 O at 2.04 to 2.21 Å.", "These energies put the crystal 34 meV per atom above its competing phases of other formulas, so it is taken as level with them, which narrows the chemical potentials' range or fixes them.", "The following capture's numbers are only for information, and aren't settled, since the energy of one of its two charges isn't. At a charge of 0 the defect can capture an electron from the conduction-band bottom, which frees 3.48 eV. The atoms then move, by 3.6 amu^½ Å in mass-weighted distance, and give 0.90 eV to phonons, so the emission peaks at 2.58 eV. Of that relaxation, 0.26 eV is the correction for the cell's size, mostly for the ions' polarisation beyond it. The motion and its forces are only those within the cell. By the forces that set off that motion, the phonons' mean energy is 49 meV, and so the Huang–Rhys factor is 18. That makes the band 0.49 eV wide at half its height in the cold, and 0.58 eV at 300 K. The two states' parabolas cross 1.8 eV up, which is the classical barrier to capture without light. Any error in HSE06's gap passes into these energies. This capture is at the level (0/−1), 0.37 eV above the valence-band top and 3.48 eV below the conduction-band bottom. That isn't among the levels above, since the state at a charge of 0 misses being stable by 0.15 eV where it comes nearest. In that state the hole traps itself. 27% of its orbital is on one Pb, with 48% in all on three O nearby. The Pb's 5 bonds to O, of 2.51 to 2.69 Å, shorten by between 0.07 and 0.26 Å. The Pb moves 0.19 Å relative to those neighbours.", "Where Sc has a partly filled d or f shell, its levels are less sure, since r²SCAN misplaces such a shell.", "These further numbers aren't settled. A state at a charge of +3 isn't counted, since this method can't put a further, loosely held hole on the same footing as the trapped first one. If it is counted, then by r²SCAN's own states, at +3, +2, +1 and −1, without the trapped one, (+3/−1) lies 0.56 eV above the valence-band top.", "At a charge of +1, but for the move of the valence-band top to HSE06's, holes are bound hardly more deeply than in the perfect crystal, if at all, and may lie on the host. So that charge isn't counted. The charge 0 misses being stable by 0.15 eV. But its hole is taken to move with the valence-band top from r²SCAN to HSE06, which adds 0.45 eV, while those at +1 aren't, with much the same bonds to the guest. So it may be stable, and its energy and levels aren't settled. Whether a charge more positive than 0 is stable isn't known, since that turns on an energy that this method can't give.", "These numbers aren't settled, and are only for information. The charges that came out stable are +1 and −1. With the Fermi level at the valence-band top, the formation energy came out at 0.59 eV at a charge of +1 and 1.26 eV at 0. A localised carrier's energy is from an orbital of the distorted cell without it, and moves with its band edge from r²SCAN to HSE06. Counted from the valence-band top, the runs put the level (+1/−1) at 0.52 eV.", "O₂ is taken as no richer than at 1000 K and 1 bar, and all else is at 0 K. With the Fermi level less than 2.23 eV below the conduction-band bottom its energy is below zero, so it would form until it had pushed the Fermi level back.", "In such a compound of Pb, HSE06's gap may be too wide as well as too narrow, and the levels' depths err with it. The edges' error also passes into the formation energies of charged states, and of those with a shallow or localised carrier.", "The chemical potentials rest on energies at 0 K in r²SCAN, by our DFT code, of the elements, the host and any competing phases, each relaxed within its symmetry and searched for lower magnetic states in small cells. Those phases were picked from lists of known and predicted crystals by earlier calculations and learned potentials' estimates, so one may have been missed. Unmeasured cells that seem to be only the host with a little of the guest weren't counted.", "This Sc has no valence electron left to give once the defect's charge is −1, so at +1 the further holes are on the host's atoms.", "Only the nearest neighbours are listed, so longer bonds may be left out."], "on HSE06": ["Our DFT code then relaxed the perfect cell and five of the defect's structures in HSE06, on the same lattice. The perfect cell's atoms moved by up to 0.05 Å, which gained 0.08 eV, and the defect's structures were given the same moves beforehand. The valence-band top and the gap of 3.92 eV are HSE06's by our DFT code for the crystal's own cell, whose atoms were relaxed likewise, but on a k-mesh and with its symmetry kept. That widened the gap by 0.07 eV.", "The study in r²SCAN has these doubts. At a charge of +1, but for the move of the valence-band top to HSE06's, holes are bound hardly more deeply than in the perfect crystal, if at all, and may lie on the host. So that charge isn't counted. The charge 0 misses being stable by 0.15 eV. But its hole is taken to move with the valence-band top from r²SCAN to HSE06, which adds 0.45 eV, while those at +1 aren't, with much the same bonds to the guest. So it may be stable, and its energy and levels aren't settled. Whether a charge more positive than 0 is stable isn't known, since that turns on an energy that this method can't give. The hybrid started only from its structures, so a level beside a charge of +1 isn't settled here either.", "At each structure's end our DFT code searched for a lower electronic state, with the net spin free. The atoms were held in that search, so it can miss a state that is lower only once they have moved. For the states that count it found none more than 0.03 eV lower.", "With r²SCAN, VASP also relaxed the states that are stable or nearly so in a larger supercell, of 160 atoms whose images lie 14.4 Å apart, and corrected them likewise. That changed their energies by +0.03 eV at +1, +0.01 eV at 0 and 0.00 eV at −1. HSE06 wasn't run in that cell, and its energies at those charges are given the same changes. Any other charge takes the change of the nearest one that was repeated without a trapped carrier. Where its own hole is spread and not trapped, that state takes the change of the one without it.", "As the Fermi level rises through the gap, the defect's charge seems to go from +3 to −1. (+3/−1) isn't settled, and came out 0.50 eV above the valence-band top and 3.43 eV below the conduction-band bottom. It takes more than one electron at once (negative U), and there the charge +2 lies 0.43 eV higher, +1 lies 0.10 eV higher and 0 lies 0.36 eV higher.", "Counting from the valence-band top, the study from r²SCAN's energies, in HSE06's gap of 3.85 eV on r²SCAN's structure, has (+1/−1) at 0.52 eV. Not all of that study's levels are settled.", "At a charge of −1, it has 6 O at 2.04 to 2.26 Å, where Zr had 6 O at 2.03 to 2.23 Å. At a charge of +3, it has 6 O at 2.04 to 2.39 Å, where Zr had 6 O at 2.03 to 2.23 Å, and 2 O atoms have moved 0.8 to 0.9 Å off their sites.", "At a charge of +1 it can rearrange, but the best such structure that was found misses being stable by 0.10 eV where it comes nearest: it has 6 O at 2.07 to 2.26 Å, where Zr had 6 O at 2.03 to 2.23 Å.", "The defect's own relaxation in HSE06 gained 0.09 eV at +3, 0.12 eV at +2, 0.06 eV at +1, 0.02 eV at 0 and 0.02 eV at −1.", "Where Sc has a partly filled d or f shell, its levels are less sure, since its starting structures and spins come from semilocal functionals, and a hybrid too can misplace such a shell.", "In such a compound of Pb, HSE06's gap may be too wide as well as too narrow, and the levels' depths err with it.", "This Sc has no valence electron left to give once the defect's charge is −1, so at +3 the further holes are on the host's atoms.", "Only the nearest neighbours are listed, so longer bonds may be left out."], "on DD-RSH-CAM": ["Our DFT code then relaxed the perfect cell and five of the defect's structures in DD-RSH-CAM, on the same lattice. The perfect cell's atoms moved by up to 0.17 Å, which gained 0.35 eV, and the defect's structures were given the same moves beforehand. The valence-band top and the gap of 4.42 eV are DD-RSH-CAM's by our DFT code for the crystal's own cell, whose atoms were relaxed likewise, but on a k-mesh and with its symmetry kept. That widened the gap by 0.08 eV. DD-RSH-CAM's share of exact exchange falls from 100% at short range to 18% at long range, which is the inverse of the crystal's electronic permittivity, and is half way between at 0.4 Å. Where a band edge is made of d levels whose shell isn't full, DD-RSH-CAM's gap can be far too wide: by 1 to 3 eV in the monoxides from MnO to NiO (Liu et al., 2020, J. Phys.: Condens. Matter 32, 015502). In our tests it is 0.7 eV too wide in TiO₂, whose shell is empty, and in LiCoO₂, whose cobalt has no moment, it is 6.5 eV where HSE06 gives 4.2.", "At each structure's end our DFT code searched for a lower electronic state, with the net spin free. The atoms were held in that search, so it can miss a state that is lower only once they have moved. For the states that count it found none more than 0.03 eV lower.", "With r²SCAN, VASP also relaxed the states that are stable or nearly so in a larger supercell, of 160 atoms whose images lie 14.4 Å apart, and corrected them likewise. That changed their energies by +0.03 eV at +1, +0.01 eV at 0 and 0.00 eV at −1. DD-RSH-CAM wasn't run in that cell, and its energies at those charges are given the same changes. Any other charge takes the change of the nearest one that was repeated without a trapped carrier. Where its own hole is spread and not trapped, that state takes the change of the one without it.", "Its levels in DD-RSH-CAM aren't settled, since the perfect crystal itself gains 0.29 eV in that hybrid, on r²SCAN's lattice, by the distortion that the defect sets off.", "Counting from the valence-band top, the study from r²SCAN's energies, in HSE06's gap of 3.9 eV, has (+1/−1) at 0.52 eV. That puts (+1/−1) 3.34 eV below HSE06's conduction-band bottom. Not all of that study's levels are settled.", "These further numbers aren't settled. By DD-RSH-CAM's own states, at +3, +2, +1, 0 and −1, the metastable (0/−1) lies 0.41 eV above the valence-band top, and (+3/−1) lies 0.77 eV above the valence-band top."]}, "run_times": ["HSE06 single point, with a search for lower states, in our DFT code (80 atoms): 17 s on one H100.", "HSE06 relaxation, with a search for lower states, in our DFT code (80 atoms): 17 s on one H200.", "HSE06 band edges of the host in our DFT code (40 atoms): 43 s on 16 vCPUs (AMD EPYC).", "HSE06 relaxation of the host's own cell in our DFT code (40 atoms): 519 s on 8 vCPUs (Intel Xeon).", "HSE06 band edges of the host in our DFT code (40 atoms): 272 s on 8 vCPUs (Intel Xeon).", "HSE06 relaxation, with a search for lower states, in our DFT code, 5 runs (80 atoms): 1,267 to 3,122 s each on 8 vCPUs (AMD EPYC, Intel Xeon).", "DD-RSH-CAM single point, with a search for lower states, in our DFT code (80 atoms): 790 s on 8 vCPUs (AMD EPYC).", "DD-RSH-CAM relaxation, with a search for lower states, in our DFT code, 7 runs (80 atoms): 965 to 4,337 s each on 8 vCPUs (AMD EPYC, Intel Xeon).", "DD-RSH-CAM band edges of the host in our DFT code (40 atoms): 105 s on 16 vCPUs (AMD EPYC).", "DD-RSH-CAM relaxation of the host's own cell in our DFT code (40 atoms): 431 s on 8 vCPUs (AMD EPYC).", "DD-RSH-CAM band edges of the host in our DFT code (40 atoms): 444 s on 8 vCPUs (Intel Xeon).", "HSE06 single point of a reference in our DFT code, 2 runs (2 atoms): 34 to 41 s each on 8 vCPUs (AMD EPYC).", "r²SCAN single point, with a search for lower states, in our DFT code, 3 runs (80 atoms): 64 to 142 s each on 8 vCPUs (AMD EPYC, Intel Xeon).", "r²SCAN single point of a reference in our DFT code, 2 runs (2 atoms): 8 to 11 s each on 8 vCPUs (AMD EPYC)."]}